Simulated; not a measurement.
{"material": "amorphous La₀.₇P₀.₃O₁.₈ on GaN", "family": "amorphous insulators on GaN and silicon carbide", "design": {"channel": "GaN", "host": "La", "guest": "P", "share": 0.3, "nitrogen": 0}, "what": "one periodic stack of amorphous La₀.₇P₀.₃O₁.₈ and GaN(0001), with two interfaces", "formula": "Ga120La25H18N120O74P11", "method": "Quenched from the melt with the learned potential PET-MAD, and partly relaxed in r²SCAN with the channel's inner planes held. The barriers use this stack's line-up, HSE06 edges for the channel, and dielectric-dependent PBE0 edges for the vibrating glass. The channel is two mirrored halves, whose backs are capped with hydrogen and face each other across a gap.", "check_against_measurements": {"summary": "Barriers for holes were compared with 18 photoemission values from three groups, mostly of simple oxides on GaN. A change of insulator within one group's values was 0.63 eV off, against 1.03 eV for predicting no change, but among the metal oxides alone it was hardly better than predicting no change. Barriers for electrons failed the same check (1.6 eV off, no better than no change), and oxynitrides, the interface's own dipole and the other properties are unchecked.", "properties": {"barrier for holes": {"bar": "missed, with an error in a change of 0.63 eV, where 0.5 was allowed and predicting no change gives 1.03", "least_change_taken_as_resolved": "0.65 eV"}}, "failed": {"barrier for electrons": "an error in a change of 1.63 eV, against a bar of 0.50 and 1.60 for predicting no change"}}, "known_limit": "Against 12 measured cases on GaN and SiC, ten of this method's conduction edges were within about 0.8 eV, as often high as low. MgO's was about 3 eV too low, and that of an oxide of Al and Ti 1.5 eV too high. So a change in the barrier for electrons between insulators was no better than predicting none.", "caveats": ["By our own rule, a cell is partly crystallised if its cations' strongest Bragg peak is over half a perfect crystal's. Glassy ones have 0.15 to 0.4 of it, and some lie between.", "The hybrid's gaps of these glasses can miss those of real films by about 2 eV either way. Silica's is 9.9 eV against a measured 8.9 (Afanas'ev and Stesmans, 2000), and MgO's barriers on GaN are 2.3 eV for holes and 0.1 for electrons, against a measured 1.2 and 2.8 (Supardan and colleagues, 2019)."], "against_photoemission": "This very pair wasn't compared. In the check's La₂O₃ on GaN, the barrier for holes is 0.97 eV below one group's measured value. This design may miss by another amount.", "quench_ps": 13.8, "partly_crystallised": false, "strongest_bragg_peak_of_the_cations": 0.293, "barriers_ev": {"electrons": 2.258, "holes": 0.85}, "r2scan_gap_at_one_k_point_ev": 2.428, "largest_force_left_ev_angstrom": 0.042, "structure_from_learned_potential": {"lattice_angstrom": [[9.567, 5.524, 0.0], [-9.567, 5.524, 0.0], [0.0, 0.0, 46.628]], "sites_fractional": [["Ga", 0.9941, 0.4903, 0.602], ["Ga", 0.171, 0.8382, 0.6028], ["Ga", 0.9976, 0.9989, 0.5974], ["Ga", 0.1737, 0.3326, 0.6031], ["Ga", 0.3323, 0.6618, 0.6013], ["Ga", 0.3341, 0.1678, 0.6001], ["Ga", 0.5081, 0.5047, 0.602], ["Ga", 0.6675, 0.8315, 0.597], ["Ga", 0.5029, 0.9945, 0.6024], ["Ga", 0.6627, 0.3276, 0.6026], ["Ga", 0.8392, 0.6691, 0.6043], ["Ga", 0.8338, 0.1658, 0.5987], ["N", 0.1633, 0.6646, 0.5895], ["N", 0.338, 0.0018, 0.5885], ["N", 0.1664, 0.1656, 0.5876], ["N", 0.3364, 0.4969, 0.5882], ["N", 0.498, 0.8279, 0.5871], ["N", 0.5002, 0.3342, 0.5879], ["N", 0.6754, 0.6687, 0.5872], ["N", 0.8325, 0.0002, 0.5853], ["N", 0.6668, 0.1643, 0.5878], ["N", 0.8306, 0.4975, 0.5891], ["N", 0.0032, 0.8338, 0.5882], ["N", 0.0057, 0.3298, 0.5883], ["Ga", 0.166, 0.6665, 0.5467], ["Ga", 0.3338, 0.9999, 0.5462], ["Ga", 0.1673, 0.1677, 0.5455], ["Ga", 0.334, 0.4994, 0.5462], ["Ga", 0.499, 0.8328, 0.5454], ["Ga", 0.5006, 0.334, 0.5461], ["Ga", 0.6682, 0.666, 0.5456], ["Ga", 0.8331, 0.0003, 0.5441], ["Ga", 0.666, 0.1665, 0.5459], ["Ga", 0.8326, 0.4999, 0.5468], ["Ga", 0.0, 0.8318, 0.546], ["Ga", 0.0017, 0.3335, 0.5459], ["N", 0.0, 0.5, 0.5323], ["N", 0.1667, 0.8333, 0.5323], ["N", 0.0, 0.0, 0.5323], ["N", 0.1667, 0.3333, 0.5323], ["N", 0.3333, 0.6667, 0.5323], ["N", 0.3333, 0.1667, 0.5323], ["N", 0.5, 0.5, 0.5323], ["N", 0.6667, 0.8333, 0.5323], ["N", 0.5, 0.0, 0.5323], ["N", 0.6667, 0.3333, 0.5323], ["N", 0.8333, 0.6667, 0.5323], ["N", 0.8333, 0.1667, 0.5323], ["Ga", 0.0, 0.5, 0.4903], ["Ga", 0.1667, 0.8333, 0.4903], ["Ga", 0.0, 0.0, 0.4903], ["Ga", 0.1667, 0.3333, 0.4903], ["Ga", 0.3333, 0.6667, 0.4903], ["Ga", 0.3333, 0.1667, 0.4903], ["Ga", 0.5, 0.5, 0.4903], ["Ga", 0.6667, 0.8333, 0.4903], ["Ga", 0.5, 0.0, 0.4903], ["Ga", 0.6667, 0.3333, 0.4903], ["Ga", 0.8333, 0.6667, 0.4903], ["Ga", 0.8333, 0.1667, 0.4903], ["N", 0.1667, 0.6667, 0.4766], ["N", 0.3333, 1.0, 0.4766], ["N", 0.1667, 0.1667, 0.4766], ["N", 0.3333, 0.5, 0.4766], ["N", 0.5, 0.8333, 0.4766], ["N", 0.5, 0.3333, 0.4766], ["N", 0.6667, 0.6667, 0.4766], ["N", 0.8333, 1.0, 0.4766], ["N", 0.6667, 0.1667, 0.4766], ["N", 0.8333, 0.5, 0.4766], ["N", 0.0, 0.8333, 0.4766], ["N", 1.0, 0.3333, 0.4766], ["Ga", 0.1667, 0.6667, 0.4346], ["Ga", 0.3333, 1.0, 0.4346], ["Ga", 0.1667, 0.1667, 0.4346], ["Ga", 0.3333, 0.5, 0.4346], ["Ga", 0.5, 0.8333, 0.4346], ["Ga", 0.5, 0.3333, 0.4346], ["Ga", 0.6667, 0.6667, 0.4346], ["Ga", 0.8333, 1.0, 0.4346], ["Ga", 0.6667, 0.1667, 0.4346], ["Ga", 0.8333, 0.5, 0.4346], ["Ga", 0.0, 0.8333, 0.4346], ["Ga", 1.0, 0.3333, 0.4346], ["N", 0.0, 0.5, 0.4209], ["N", 0.1667, 0.8333, 0.4209], ["N", 0.0, 0.0, 0.4209], ["N", 0.1667, 0.3333, 0.4209], ["N", 0.3333, 0.6667, 0.4209], ["N", 0.3333, 0.1667, 0.4209], ["N", 0.5, 0.5, 0.4209], ["N", 0.6667, 0.8333, 0.4209], ["N", 0.5, 0.0, 0.4209], ["N", 0.6667, 0.3333, 0.4209], ["N", 0.8333, 0.6667, 0.4209], ["N", 0.8333, 0.1667, 0.4209], ["Ga", 0.0, 0.5, 0.3789], ["Ga", 0.1667, 0.8333, 0.3789], ["Ga", 0.0, 0.0, 0.3789], ["Ga", 0.1667, 0.3333, 0.3789], ["Ga", 0.3333, 0.6667, 0.3789], ["Ga", 0.3333, 0.1667, 0.3789], ["Ga", 0.5, 0.5, 0.3789], ["Ga", 0.6667, 0.8333, 0.3789], ["Ga", 0.5, 0.0, 0.3789], ["Ga", 0.6667, 0.3333, 0.3789], ["Ga", 0.8333, 0.6667, 0.3789], ["Ga", 0.8333, 0.1667, 0.3789], ["N", 0.1667, 0.6667, 0.3652], ["N", 0.3333, 1.0, 0.3652], ["N", 0.1667, 0.1667, 0.3652], ["N", 0.3333, 0.5, 0.3652], ["N", 0.5, 0.8333, 0.3652], ["N", 0.5, 0.3333, 0.3652], ["N", 0.6667, 0.6667, 0.3652], ["N", 0.8333, 1.0, 0.3652], ["N", 0.6667, 0.1667, 0.3652], ["N", 0.8333, 0.5, 0.3652], ["N", 0.0, 0.8333, 0.3652], ["N", 1.0, 0.3333, 0.3652], ["H", 0.3333, 1.0, 0.3433], ["H", 0.1667, 0.1667, 0.3433], ["H", 0.3333, 0.5, 0.3433], ["H", 0.5, 0.8333, 0.3433], ["H", 0.6667, 0.6667, 0.3433], ["H", 0.6667, 0.1667, 0.3433], ["H", 0.8333, 0.5, 0.3433], ["H", 0.0, 0.8333, 0.3433], ["H", 1.0, 0.3333, 0.3433], ["Ga", 0.9885, 0.4856, 0.9988], ["Ga", 0.1677, 0.8356, 0.0022], ["Ga", 0.0032, 0.9999, 0.0023], ["Ga", 0.1728, 0.3326, 0.9966], ["Ga", 0.3319, 0.6673, 0.002], ["Ga", 0.3323, 0.165, 0.0053], ["Ga", 0.5059, 0.5097, 0.0006], ["Ga", 0.6633, 0.834, 0.0037], ["Ga", 0.504, 0.002, 0.0011], ["Ga", 0.6611, 0.3316, 0.9991], ["Ga", 0.8406, 0.6664, 0.9998], ["Ga", 0.8412, 0.1663, 0.996], ["N", 0.159, 0.6616, 0.0118], ["N", 0.3371, 0.9982, 0.015], ["N", 0.1663, 0.1682, 0.015], ["N", 0.3341, 0.5016, 0.0132], ["N", 0.4972, 0.8338, 0.0158], ["N", 0.498, 0.3366, 0.0142], ["N", 0.6748, 0.672, 0.0142], ["N", 0.8349, 1.0, 0.0129], ["N", 0.6726, 0.1677, 0.0123], ["N", 0.8287, 0.4951, 0.0138], ["N", 0.0029, 0.8343, 0.0152], ["N", 0.0053, 0.3296, 0.0125], ["Ga", 0.1647, 0.6651, 0.0554], ["Ga", 0.3342, 0.9991, 0.0569], ["Ga", 0.166, 0.1679, 0.0564], ["Ga", 0.3328, 0.499, 0.0554], ["Ga", 0.4994, 0.8335, 0.057], ["Ga", 0.5012, 0.3348, 0.0561], ["Ga", 0.6682, 0.667, 0.0561], ["Ga", 0.834, 0.0015, 0.0556], ["Ga", 0.6688, 0.1675, 0.0549], ["Ga", 0.8328, 0.4992, 0.0555], ["Ga", 0.9997, 0.8331, 0.0565], ["Ga", 0.0009, 0.3323, 0.0546], ["N", 0.0, 0.5, 0.0694], ["N", 0.1667, 0.8333, 0.0694], ["N", 0.0, 0.0, 0.0694], ["N", 0.1667, 0.3333, 0.0694], ["N", 0.3333, 0.6667, 0.0694], ["N", 0.3333, 0.1667, 0.0694], ["N", 0.5, 0.5, 0.0694], ["N", 0.6667, 0.8333, 0.0694], ["N", 0.5, 0.0, 0.0694], ["N", 0.6667, 0.3333, 0.0694], ["N", 0.8333, 0.6667, 0.0694], ["N", 0.8333, 0.1667, 0.0694], ["Ga", 0.0, 0.5, 0.1114], ["Ga", 0.1667, 0.8333, 0.1114], ["Ga", 0.0, 0.0, 0.1114], ["Ga", 0.1667, 0.3333, 0.1114], ["Ga", 0.3333, 0.6667, 0.1114], ["Ga", 0.3333, 0.1667, 0.1114], ["Ga", 0.5, 0.5, 0.1114], ["Ga", 0.6667, 0.8333, 0.1114], ["Ga", 0.5, 0.0, 0.1114], ["Ga", 0.6667, 0.3333, 0.1114], ["Ga", 0.8333, 0.6667, 0.1114], ["Ga", 0.8333, 0.1667, 0.1114], ["N", 0.1667, 0.6667, 0.1251], ["N", 0.3333, 1.0, 0.1251], ["N", 0.1667, 0.1667, 0.1251], ["N", 0.3333, 0.5, 0.1251], ["N", 0.5, 0.8333, 0.1251], ["N", 0.5, 0.3333, 0.1251], ["N", 0.6667, 0.6667, 0.1251], ["N", 0.8333, 1.0, 0.1251], ["N", 0.6667, 0.1667, 0.1251], ["N", 0.8333, 0.5, 0.1251], ["N", 0.0, 0.8333, 0.1251], ["N", 1.0, 0.3333, 0.1251], ["Ga", 0.1667, 0.6667, 0.1671], ["Ga", 0.3333, 1.0, 0.1671], ["Ga", 0.1667, 0.1667, 0.1671], ["Ga", 0.3333, 0.5, 0.1671], ["Ga", 0.5, 0.8333, 0.1671], ["Ga", 0.5, 0.3333, 0.1671], ["Ga", 0.6667, 0.6667, 0.1671], ["Ga", 0.8333, 1.0, 0.1671], ["Ga", 0.6667, 0.1667, 0.1671], ["Ga", 0.8333, 0.5, 0.1671], ["Ga", 0.0, 0.8333, 0.1671], ["Ga", 1.0, 0.3333, 0.1671], ["N", 0.0, 0.5, 0.1808], ["N", 0.1667, 0.8333, 0.1808], ["N", 0.0, 0.0, 0.1808], ["N", 0.1667, 0.3333, 0.1808], ["N", 0.3333, 0.6667, 0.1808], ["N", 0.3333, 0.1667, 0.1808], ["N", 0.5, 0.5, 0.1808], ["N", 0.6667, 0.8333, 0.1808], ["N", 0.5, 0.0, 0.1808], ["N", 0.6667, 0.3333, 0.1808], ["N", 0.8333, 0.6667, 0.1808], ["N", 0.8333, 0.1667, 0.1808], ["Ga", 0.0, 0.5, 0.2228], ["Ga", 0.1667, 0.8333, 0.2228], ["Ga", 0.0, 0.0, 0.2228], ["Ga", 0.1667, 0.3333, 0.2228], ["Ga", 0.3333, 0.6667, 0.2228], ["Ga", 0.3333, 0.1667, 0.2228], ["Ga", 0.5, 0.5, 0.2228], ["Ga", 0.6667, 0.8333, 0.2228], ["Ga", 0.5, 0.0, 0.2228], ["Ga", 0.6667, 0.3333, 0.2228], ["Ga", 0.8333, 0.6667, 0.2228], ["Ga", 0.8333, 0.1667, 0.2228], ["N", 0.1667, 0.6667, 0.2365], ["N", 0.3333, 1.0, 0.2365], ["N", 0.1667, 0.1667, 0.2365], ["N", 0.3333, 0.5, 0.2365], ["N", 0.5, 0.8333, 0.2365], ["N", 0.5, 0.3333, 0.2365], ["N", 0.6667, 0.6667, 0.2365], ["N", 0.8333, 1.0, 0.2365], ["N", 0.6667, 0.1667, 0.2365], ["N", 0.8333, 0.5, 0.2365], ["N", 0.0, 0.8333, 0.2365], ["N", 1.0, 0.3333, 0.2365], ["H", 0.3333, 1.0, 0.2584], ["H", 0.1667, 0.1667, 0.2584], ["H", 0.3333, 0.5, 0.2584], ["H", 0.5, 0.8333, 0.2584], ["H", 0.6667, 0.6667, 0.2584], ["H", 0.6667, 0.1667, 0.2584], ["H", 0.8333, 0.5, 0.2584], ["H", 0.0, 0.8333, 0.2584], ["H", 1.0, 0.3333, 0.2584], ["O", 0.3229, 0.6405, 0.6403], ["O", 0.6206, 0.8317, 0.9638], ["O", 0.0118, 0.1175, 0.7748], ["La", 0.1229, 0.3417, 0.7571], ["O", 0.0986, 0.1512, 0.8674], ["O", 0.505, 0.9738, 0.6409], ["O", 0.0182, 0.3653, 0.8059], ["O", 0.1763, 0.874, 0.9606], ["O", 0.9557, 0.9979, 0.6375], ["O", 0.61, 0.7932, 0.8669], ["P", 0.1104, 0.8578, 0.8098], ["La", 0.8608, 0.9817, 0.7382], ["O", 0.848, 0.4468, 0.8164], ["O", 0.3091, 0.3218, 0.7518], ["La", 0.3399, 0.242, 0.8603], ["O", 0.2514, 0.5122, 0.841], ["La", 0.9603, 0.6612, 0.7412], ["La", 0.6986, 0.4935, 0.6704], ["O", 0.8233, 0.9842, 0.6821], ["O", 0.2839, 0.7434, 0.7491], ["O", 0.8268, 0.1295, 0.6398], ["O", 0.9296, 0.2185, 0.7255], ["La", 0.028, 0.9, 0.8765], ["O", 0.0278, 0.6951, 0.8891], ["P", 0.8231, 0.9943, 0.6498], ["La", 0.5068, 0.6795, 0.6695], ["O", 0.4807, 0.956, 0.8386], ["O", 0.1818, 0.8055, 0.7071], ["O", 0.2506, 0.3129, 0.8142], ["La", 0.4336, 0.3448, 0.9383], ["O", 0.2068, 0.3258, 0.958], ["O", 0.8438, 0.2942, 0.8777], ["La", 0.6471, 0.1594, 0.7454], ["O", 0.7907, 0.4901, 0.9142], ["O", 0.7666, 0.2178, 0.7939], ["P", 0.3129, 0.801, 0.7186], ["O", 0.652, 0.9399, 0.7553], ["O", 0.1029, 0.846, 0.7777], ["O", 0.461, 0.0352, 0.7756], ["La", 0.0556, 0.644, 0.934], ["O", 0.1414, 0.0029, 0.8199], ["La", 0.387, 0.6096, 0.8853], ["O", 0.1547, 0.1353, 0.6817], ["P", 0.6814, 0.4626, 0.8912], ["O", 0.3154, 0.3735, 0.8988], ["P", 0.3338, 0.4744, 0.8197], ["O", 0.6943, 0.8622, 0.6378], ["La", 0.3584, 0.1682, 0.7813], ["O", 0.4675, 0.5006, 0.836], ["O", 0.363, 0.5531, 0.7911], ["P", 0.1745, 0.009, 0.951], ["O", 0.8677, 0.6851, 0.6439], ["O", 0.8814, 0.6857, 0.9616], ["La", 0.883, 0.2989, 0.6825], ["O", 0.5532, 0.5461, 0.6397], ["O", 0.7476, 0.025, 0.839], ["La", 0.7299, 0.6148, 0.8174], ["O", 0.3072, 0.129, 0.9654], ["O", 0.3125, 0.1681, 0.6406], ["O", 0.3008, 0.9901, 0.8657], ["O", 0.5667, 0.303, 0.8921], ["O", 0.8875, 0.9043, 0.9074], ["La", 0.0201, 0.5211, 0.8616], ["La", 0.1405, 0.6474, 0.6633], ["La", 0.0281, 0.8881, 0.6746], ["O", 0.9903, 0.7407, 0.8264], ["O", 0.978, 0.4506, 0.6408], ["O", 0.8392, 0.863, 0.841], ["O", 0.4415, 0.9458, 0.7142], ["O", 0.0413, 0.0041, 0.9623], ["O", 0.2451, 0.8452, 0.8193], ["O", 0.3245, 0.6903, 0.6997], ["La", 0.5346, 0.4964, 0.7444], ["O", 0.2005, 0.3202, 0.6438], ["La", 0.9929, 0.1331, 0.8236], ["O", 0.9525, 0.449, 0.96], ["La", 0.08, 0.2645, 0.916], ["O", 0.4951, 0.8156, 0.9187], ["O", 0.6671, 0.2344, 0.6971], ["La", 0.4675, 0.8398, 0.7858], ["O", 0.5347, 0.5409, 0.9619], ["P", 0.4913, 0.8346, 0.9505], ["O", 0.1782, 0.8533, 0.6426], ["O", 0.5059, 0.9762, 0.96], ["La", 0.4672, 0.1001, 0.6696], ["La", 0.7505, 0.2587, 0.9319], ["O", 0.1932, 0.0386, 0.9192], ["O", 0.618, 0.6051, 0.7017], ["La", 0.6625, 0.2056, 0.8431], ["P", 0.3327, 0.8893, 0.85], ["O", 0.3925, 0.3469, 0.6799], ["O", 0.9224, 0.435, 0.7645], ["O", 0.5575, 0.3104, 0.754], ["O", 0.6358, 0.3004, 0.6413], ["O", 0.3509, 0.7126, 0.9624], ["O", 0.936, 0.83, 0.7191], ["O", 0.9278, 0.5295, 0.6974], ["O", 0.7442, 0.4962, 0.8611], ["O", 0.1351, 0.4963, 0.9023], ["P", 0.8888, 0.3698, 0.7944], ["P", 0.6995, 0.868, 0.8413], ["O", 0.6284, 0.7887, 0.8133], ["O", 0.6145, 0.302, 0.961], ["O", 0.7551, 0.6234, 0.7708], ["O", 0.2867, 0.7527, 0.8651], ["P", 0.2656, 0.2488, 0.6623], ["La", 0.7422, 0.7369, 0.9343], ["O", 0.6075, 0.5454, 0.899], ["O", 0.4862, 0.2421, 0.8249], ["O", 0.8558, 0.1627, 0.9567]]}, "structure_after_r2scan": {"lattice_angstrom": [[9.567, 5.524, 0.0], [-9.567, 5.524, 0.0], [0.0, 0.0, 46.628]], "sites_fractional": [["Ga", 0.9935, 0.4908, 0.6022], ["Ga", 0.1686, 0.8372, 0.603], ["Ga", 0.9967, 0.9994, 0.5975], ["Ga", 0.173, 0.3324, 0.6031], ["Ga", 0.3298, 0.6621, 0.6018], ["Ga", 0.3318, 0.1658, 0.5994], ["Ga", 0.5047, 0.5065, 0.6029], ["Ga", 0.6665, 0.8317, 0.5967], ["Ga", 0.5017, 0.9947, 0.6032], ["Ga", 0.6624, 0.3289, 0.6032], ["Ga", 0.8364, 0.6686, 0.6046], ["Ga", 0.8332, 0.1668, 0.5988], ["N", 0.1617, 0.6645, 0.5892], ["N", 0.3366, 0.0002, 0.5883], ["N", 0.1648, 0.1657, 0.5871], ["N", 0.3341, 0.4977, 0.5882], ["N", 0.4967, 0.8283, 0.5873], ["N", 0.4985, 0.3352, 0.5885], ["N", 0.6732, 0.6681, 0.5872], ["N", 0.8319, 0.0012, 0.5851], ["N", 0.6658, 0.1647, 0.588], ["N", 0.83, 0.4979, 0.5891], ["N", 0.0011, 0.8337, 0.5882], ["N", 0.005, 0.33, 0.5883], ["Ga", 0.1658, 0.6665, 0.5469], ["Ga", 0.3338, 0.9994, 0.5464], ["Ga", 0.1669, 0.1677, 0.5454], ["Ga", 0.3338, 0.4997, 0.5465], ["Ga", 0.4984, 0.8329, 0.5457], ["Ga", 0.5006, 0.3346, 0.5465], ["Ga", 0.668, 0.6657, 0.5458], ["Ga", 0.8332, 0.0006, 0.5442], ["Ga", 0.6656, 0.1665, 0.5462], ["Ga", 0.8325, 0.5, 0.5471], ["Ga", 0.9998, 0.8318, 0.5463], ["Ga", 0.0018, 0.3336, 0.5462], ["N", 0.0, 0.5, 0.5323], ["N", 0.1667, 0.8333, 0.5323], ["N", 0.0, 0.0, 0.5323], ["N", 0.1667, 0.3333, 0.5323], ["N", 0.3333, 0.6667, 0.5323], ["N", 0.3333, 0.1667, 0.5323], ["N", 0.5, 0.5, 0.5323], ["N", 0.6667, 0.8333, 0.5323], ["N", 0.5, 0.0, 0.5323], ["N", 0.6667, 0.3333, 0.5323], ["N", 0.8333, 0.6667, 0.5323], ["N", 0.8333, 0.1667, 0.5323], ["Ga", 0.0, 0.5, 0.4903], ["Ga", 0.1667, 0.8333, 0.4903], ["Ga", 0.0, 0.0, 0.4903], ["Ga", 0.1667, 0.3333, 0.4903], ["Ga", 0.3333, 0.6667, 0.4903], ["Ga", 0.3333, 0.1667, 0.4903], ["Ga", 0.5, 0.5, 0.4903], ["Ga", 0.6667, 0.8333, 0.4903], ["Ga", 0.5, 0.0, 0.4903], ["Ga", 0.6667, 0.3333, 0.4903], ["Ga", 0.8333, 0.6667, 0.4903], ["Ga", 0.8333, 0.1667, 0.4903], ["N", 0.1667, 0.6667, 0.4766], ["N", 0.3333, 1.0, 0.4766], ["N", 0.1667, 0.1667, 0.4766], ["N", 0.3333, 0.5, 0.4766], ["N", 0.5, 0.8333, 0.4766], ["N", 0.5, 0.3333, 0.4766], ["N", 0.6667, 0.6667, 0.4766], ["N", 0.8333, 1.0, 0.4766], ["N", 0.6667, 0.1667, 0.4766], ["N", 0.8333, 0.5, 0.4766], ["N", 0.0, 0.8333, 0.4766], ["N", 1.0, 0.3333, 0.4766], ["Ga", 0.1667, 0.6667, 0.4346], ["Ga", 0.3333, 1.0, 0.4346], ["Ga", 0.1667, 0.1667, 0.4346], ["Ga", 0.3333, 0.5, 0.4346], ["Ga", 0.5, 0.8333, 0.4346], ["Ga", 0.5, 0.3333, 0.4346], ["Ga", 0.6667, 0.6667, 0.4346], ["Ga", 0.8333, 1.0, 0.4346], ["Ga", 0.6667, 0.1667, 0.4346], ["Ga", 0.8333, 0.5, 0.4346], ["Ga", 0.0, 0.8333, 0.4346], ["Ga", 1.0, 0.3333, 0.4346], ["N", 0.0, 0.5, 0.4209], ["N", 0.1667, 0.8333, 0.4209], ["N", 0.0, 0.0, 0.4209], ["N", 0.1667, 0.3333, 0.4209], ["N", 0.3333, 0.6667, 0.4209], ["N", 0.3333, 0.1667, 0.4209], ["N", 0.5, 0.5, 0.4209], ["N", 0.6667, 0.8333, 0.4209], ["N", 0.5, 0.0, 0.4209], ["N", 0.6667, 0.3333, 0.4209], ["N", 0.8333, 0.6667, 0.4209], ["N", 0.8333, 0.1667, 0.4209], ["Ga", 0.0, 0.5, 0.3789], ["Ga", 0.1667, 0.8333, 0.3789], ["Ga", 0.0, 0.0, 0.3789], ["Ga", 0.1667, 0.3333, 0.3789], ["Ga", 0.3333, 0.6667, 0.3789], ["Ga", 0.3333, 0.1667, 0.3789], ["Ga", 0.5, 0.5, 0.3789], ["Ga", 0.6667, 0.8333, 0.3789], ["Ga", 0.5, 0.0, 0.3789], ["Ga", 0.6667, 0.3333, 0.3789], ["Ga", 0.8333, 0.6667, 0.3789], ["Ga", 0.8333, 0.1667, 0.3789], ["N", 0.1667, 0.6667, 0.3652], ["N", 0.3333, 1.0, 0.3652], ["N", 0.1667, 0.1667, 0.3652], ["N", 0.3333, 0.5, 0.3652], ["N", 0.5, 0.8333, 0.3652], ["N", 0.5, 0.3333, 0.3652], ["N", 0.6667, 0.6667, 0.3652], ["N", 0.8333, 1.0, 0.3652], ["N", 0.6667, 0.1667, 0.3652], ["N", 0.8333, 0.5, 0.3652], ["N", 0.0, 0.8333, 0.3652], ["N", 1.0, 0.3333, 0.3652], ["H", 0.3333, 1.0, 0.3433], ["H", 0.1667, 0.1667, 0.3433], ["H", 0.3333, 0.5, 0.3433], ["H", 0.5, 0.8333, 0.3433], ["H", 0.6667, 0.6667, 0.3433], ["H", 0.6667, 0.1667, 0.3433], ["H", 0.8333, 0.5, 0.3433], ["H", 0.0, 0.8333, 0.3433], ["H", 1.0, 0.3333, 0.3433], ["Ga", 0.9882, 0.4871, 0.998], ["Ga", 0.1673, 0.8374, 0.0019], ["Ga", 0.0026, 0.0011, 0.0023], ["Ga", 0.1716, 0.3336, 0.9963], ["Ga", 0.3312, 0.668, 0.002], ["Ga", 0.332, 0.1666, 0.005], ["Ga", 0.5054, 0.5102, 0.0003], ["Ga", 0.6625, 0.8347, 0.0033], ["Ga", 0.5031, 0.0028, 0.001], ["Ga", 0.6596, 0.3321, 0.9987], ["Ga", 0.8403, 0.6678, 0.9996], ["Ga", 0.8389, 0.1677, 0.9957], ["N", 0.1588, 0.6634, 0.0119], ["N", 0.3368, 0.9997, 0.015], ["N", 0.1659, 0.1694, 0.0151], ["N", 0.3336, 0.5026, 0.0132], ["N", 0.4968, 0.8348, 0.0159], ["N", 0.4974, 0.3375, 0.0143], ["N", 0.6742, 0.6731, 0.0142], ["N", 0.8341, 0.0011, 0.0128], ["N", 0.671, 0.1685, 0.0125], ["N", 0.8283, 0.4958, 0.0135], ["N", 0.0029, 0.8356, 0.0154], ["N", 0.0042, 0.331, 0.0123], ["Ga", 0.1643, 0.6652, 0.0551], ["Ga", 0.3342, 0.9994, 0.0566], ["Ga", 0.166, 0.1682, 0.0563], ["Ga", 0.3326, 0.499, 0.0552], ["Ga", 0.4993, 0.8337, 0.0569], ["Ga", 0.5011, 0.335, 0.0559], ["Ga", 0.6682, 0.6672, 0.0558], ["Ga", 0.8338, 0.0016, 0.0553], ["Ga", 0.6685, 0.1677, 0.0547], ["Ga", 0.8326, 0.4992, 0.0551], ["Ga", 0.9997, 0.8332, 0.0564], ["Ga", 0.0009, 0.3326, 0.0543], ["N", 0.0, 0.5, 0.0694], ["N", 0.1667, 0.8333, 0.0694], ["N", 0.0, 0.0, 0.0694], ["N", 0.1667, 0.3333, 0.0694], ["N", 0.3333, 0.6667, 0.0694], ["N", 0.3333, 0.1667, 0.0694], ["N", 0.5, 0.5, 0.0694], ["N", 0.6667, 0.8333, 0.0694], ["N", 0.5, 0.0, 0.0694], ["N", 0.6667, 0.3333, 0.0694], ["N", 0.8333, 0.6667, 0.0694], ["N", 0.8333, 0.1667, 0.0694], ["Ga", 0.0, 0.5, 0.1114], ["Ga", 0.1667, 0.8333, 0.1114], ["Ga", 0.0, 0.0, 0.1114], ["Ga", 0.1667, 0.3333, 0.1114], ["Ga", 0.3333, 0.6667, 0.1114], ["Ga", 0.3333, 0.1667, 0.1114], ["Ga", 0.5, 0.5, 0.1114], ["Ga", 0.6667, 0.8333, 0.1114], ["Ga", 0.5, 0.0, 0.1114], ["Ga", 0.6667, 0.3333, 0.1114], ["Ga", 0.8333, 0.6667, 0.1114], ["Ga", 0.8333, 0.1667, 0.1114], ["N", 0.1667, 0.6667, 0.1251], ["N", 0.3333, 1.0, 0.1251], ["N", 0.1667, 0.1667, 0.1251], ["N", 0.3333, 0.5, 0.1251], ["N", 0.5, 0.8333, 0.1251], ["N", 0.5, 0.3333, 0.1251], ["N", 0.6667, 0.6667, 0.1251], ["N", 0.8333, 1.0, 0.1251], ["N", 0.6667, 0.1667, 0.1251], ["N", 0.8333, 0.5, 0.1251], ["N", 0.0, 0.8333, 0.1251], ["N", 1.0, 0.3333, 0.1251], ["Ga", 0.1667, 0.6667, 0.1671], ["Ga", 0.3333, 1.0, 0.1671], ["Ga", 0.1667, 0.1667, 0.1671], ["Ga", 0.3333, 0.5, 0.1671], ["Ga", 0.5, 0.8333, 0.1671], ["Ga", 0.5, 0.3333, 0.1671], ["Ga", 0.6667, 0.6667, 0.1671], ["Ga", 0.8333, 1.0, 0.1671], ["Ga", 0.6667, 0.1667, 0.1671], ["Ga", 0.8333, 0.5, 0.1671], ["Ga", 0.0, 0.8333, 0.1671], ["Ga", 1.0, 0.3333, 0.1671], ["N", 0.0, 0.5, 0.1808], ["N", 0.1667, 0.8333, 0.1808], ["N", 0.0, 0.0, 0.1808], ["N", 0.1667, 0.3333, 0.1808], ["N", 0.3333, 0.6667, 0.1808], ["N", 0.3333, 0.1667, 0.1808], ["N", 0.5, 0.5, 0.1808], ["N", 0.6667, 0.8333, 0.1808], ["N", 0.5, 0.0, 0.1808], ["N", 0.6667, 0.3333, 0.1808], ["N", 0.8333, 0.6667, 0.1808], ["N", 0.8333, 0.1667, 0.1808], ["Ga", 0.0, 0.5, 0.2228], ["Ga", 0.1667, 0.8333, 0.2228], ["Ga", 0.0, 0.0, 0.2228], ["Ga", 0.1667, 0.3333, 0.2228], ["Ga", 0.3333, 0.6667, 0.2228], ["Ga", 0.3333, 0.1667, 0.2228], ["Ga", 0.5, 0.5, 0.2228], ["Ga", 0.6667, 0.8333, 0.2228], ["Ga", 0.5, 0.0, 0.2228], ["Ga", 0.6667, 0.3333, 0.2228], ["Ga", 0.8333, 0.6667, 0.2228], ["Ga", 0.8333, 0.1667, 0.2228], ["N", 0.1667, 0.6667, 0.2365], ["N", 0.3333, 1.0, 0.2365], ["N", 0.1667, 0.1667, 0.2365], ["N", 0.3333, 0.5, 0.2365], ["N", 0.5, 0.8333, 0.2365], ["N", 0.5, 0.3333, 0.2365], ["N", 0.6667, 0.6667, 0.2365], ["N", 0.8333, 1.0, 0.2365], ["N", 0.6667, 0.1667, 0.2365], ["N", 0.8333, 0.5, 0.2365], ["N", 0.0, 0.8333, 0.2365], ["N", 1.0, 0.3333, 0.2365], ["H", 0.3333, 1.0, 0.2584], ["H", 0.1667, 0.1667, 0.2584], ["H", 0.3333, 0.5, 0.2584], ["H", 0.5, 0.8333, 0.2584], ["H", 0.6667, 0.6667, 0.2584], ["H", 0.6667, 0.1667, 0.2584], ["H", 0.8333, 0.5, 0.2584], ["H", 0.0, 0.8333, 0.2584], ["H", 1.0, 0.3333, 0.2584], ["O", 0.3185, 0.6464, 0.6407], ["O", 0.6181, 0.83, 0.9637], ["O", 0.9977, 0.1239, 0.7744], ["La", 0.1061, 0.3428, 0.7563], ["O", 0.091, 0.1648, 0.8681], ["O", 0.5027, 0.9774, 0.6418], ["O", 0.0127, 0.3766, 0.8053], ["O", 0.1766, 0.878, 0.9608], ["O", 0.9544, 0.9993, 0.6375], ["O", 0.6094, 0.8057, 0.8679], ["P", 0.1034, 0.869, 0.8107], ["La", 0.8459, 0.9844, 0.7382], ["O", 0.8429, 0.4588, 0.8161], ["O", 0.2943, 0.3265, 0.7503], ["La", 0.3344, 0.2549, 0.8591], ["O", 0.2525, 0.5399, 0.8374], ["La", 0.9505, 0.6686, 0.7425], ["La", 0.674, 0.4935, 0.6716], ["O", 0.8145, 0.9792, 0.6815], ["O", 0.2711, 0.7542, 0.7496], ["O", 0.8291, 0.1346, 0.6399], ["O", 0.9136, 0.2215, 0.724], ["La", 0.0249, 0.9141, 0.8769], ["O", 0.0167, 0.7058, 0.89], ["P", 0.8225, 0.9976, 0.6494], ["La", 0.5072, 0.707, 0.6698], ["O", 0.475, 0.9652, 0.8388], ["O", 0.1717, 0.8136, 0.7069], ["O", 0.244, 0.3278, 0.8138], ["La", 0.4262, 0.3466, 0.9373], ["O", 0.2035, 0.3284, 0.9578], ["O", 0.8421, 0.3101, 0.8784], ["La", 0.6385, 0.173, 0.7467], ["O", 0.7784, 0.4984, 0.9146], ["O", 0.7592, 0.2254, 0.7951], ["P", 0.3031, 0.8124, 0.7192], ["O", 0.6375, 0.9458, 0.7545], ["O", 0.0937, 0.856, 0.7787], ["O", 0.4517, 0.0454, 0.7758], ["La", 0.0573, 0.6529, 0.9333], ["O", 0.1333, 0.0142, 0.8207], ["La", 0.3837, 0.6218, 0.8834], ["O", 0.1508, 0.1314, 0.6814], ["P", 0.6729, 0.4696, 0.8907], ["O", 0.3097, 0.3847, 0.8986], ["P", 0.3322, 0.4898, 0.8183], ["O", 0.6933, 0.869, 0.6367], ["La", 0.3444, 0.1741, 0.7809], ["O", 0.4611, 0.5132, 0.8364], ["O", 0.3731, 0.5638, 0.7891], ["P", 0.1729, 0.0124, 0.9512], ["O", 0.8539, 0.6819, 0.644], ["O", 0.8804, 0.6896, 0.9617], ["La", 0.8615, 0.3058, 0.6819], ["O", 0.5404, 0.5555, 0.6405], ["O", 0.7434, 0.0401, 0.8408], ["La", 0.7232, 0.6297, 0.8181], ["O", 0.3058, 0.1336, 0.9654], ["O", 0.293, 0.1454, 0.6389], ["O", 0.2988, 0.0065, 0.8657], ["O", 0.5592, 0.3093, 0.8913], ["O", 0.882, 0.9085, 0.9083], ["La", 0.0127, 0.5377, 0.8607], ["La", 0.1328, 0.6465, 0.6646], ["La", 0.0158, 0.8813, 0.675], ["O", 0.9846, 0.7514, 0.8276], ["O", 0.9791, 0.4509, 0.6406], ["O", 0.8362, 0.8787, 0.841], ["O", 0.4292, 0.959, 0.7149], ["O", 0.0398, 0.0057, 0.9628], ["O", 0.2387, 0.8574, 0.8199], ["O", 0.3218, 0.7053, 0.7005], ["La", 0.5196, 0.5071, 0.7465], ["O", 0.2074, 0.3187, 0.6433], ["La", 0.9846, 0.1446, 0.8238], ["O", 0.9555, 0.4549, 0.9593], ["La", 0.0773, 0.2826, 0.9143], ["O", 0.4909, 0.8166, 0.9188], ["O", 0.6494, 0.2471, 0.6982], ["La", 0.4581, 0.85, 0.7866], ["O", 0.533, 0.5393, 0.9619], ["P", 0.4887, 0.834, 0.9506], ["O", 0.1677, 0.8456, 0.6425], ["O", 0.5024, 0.9746, 0.9604], ["La", 0.4562, 0.1025, 0.6706], ["La", 0.7492, 0.2676, 0.931], ["O", 0.1905, 0.0402, 0.9195], ["O", 0.5899, 0.6074, 0.7021], ["La", 0.6545, 0.2187, 0.8435], ["P", 0.3276, 0.9024, 0.8504], ["O", 0.3989, 0.3212, 0.6771], ["O", 0.9072, 0.4368, 0.764], ["O", 0.5459, 0.3221, 0.7559], ["O", 0.638, 0.3057, 0.6418], ["O", 0.3488, 0.7113, 0.9625], ["O", 0.9194, 0.8291, 0.7189], ["O", 0.919, 0.5375, 0.6975], ["O", 0.7384, 0.5037, 0.8608], ["O", 0.1332, 0.512, 0.901], ["P", 0.8808, 0.3781, 0.7946], ["P", 0.696, 0.8832, 0.8422], ["O", 0.6222, 0.805, 0.8143], ["O", 0.6104, 0.3019, 0.9609], ["O", 0.7478, 0.636, 0.7714], ["O", 0.279, 0.7669, 0.8663], ["P", 0.2618, 0.2366, 0.6611], ["La", 0.7391, 0.7354, 0.9336], ["O", 0.5975, 0.5518, 0.8977], ["O", 0.4787, 0.2529, 0.8245], ["O", 0.846, 0.1658, 0.9567]]}, "definitions": "The barrier for holes is the channel's valence edge less the insulator's, and that for electrons is the insulator's conduction edge less the channel's. By our own rule, the glass's valence edge passes over one filled level for every 20 anions, which in oxides usually puts it 0.2 to 0.7 eV under the highest, and with nitrogen can put it further. Its conduction edge passes over up to as many empty levels that are spread over fewer than ten atoms.", "run_times": ["r²SCAN and HSE06 on the channel's crystal (4 atoms): 11 s on 16 vCPUs (Intel Xeon).", "melt, quench and vibrations of the glass with PET-MAD, 6 runs (95 atoms): 1,522 to 2,296 s each on 4 vCPUs (AMD EPYC).", "r²SCAN relaxation of the glass in the DFT code, 6 runs (95 atoms): 286 to 818 s each on 16 vCPUs (AMD EPYC).", "levels of the glass in the DFT code, once with HSE06 and twice with dielectric-dependent PBE0, 6 runs (95 atoms): 222 to 416 s each on 16 vCPUs (AMD EPYC, Intel Xeon).", "melt and quench of the insulator on the channel with PET-MAD, 10 runs (278 atoms): 1,310 to 2,300 s each on 16 vCPUs (AMD EPYC).", "r²SCAN relaxation of the stack in the DFT code, 10 runs (368 atoms): 522 to 1,281 s each on 16 vCPUs (Intel Xeon)."]}